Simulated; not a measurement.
{"formula": "TlMgPO4·6H2O", "space_group": "Pmn2_1", "property": "electronic permittivity and Born charges", "method": {"name": "HSE06 perturbation theory, with the ions held, on the structure from r²SCAN+rVV10", "program": "dft", "known_error": "In our tests of HSE06 on 19 crystals without moments, the electronic permittivity was typically 2% from the measured one, and at worst 35% too low, but no tested crystal was molecular or hydrogen-bonded."}, "notes": ["The indices and the reflectance, at normal incidence, hold well below the gap and above the vibrations, and the polarisability is by Clausius and Mossotti's relation. A single permittivity is a mean over directions, and the single index and the reflectance follow from the mean electronic permittivity. The principal indices are listed lowest first, and the birefringence is their spread.", "Tensors have x along a and y in the plane of a and b, and a Born tensor is that of the atom at its site's listed position, with a row for each direction of the field. An element's sites are numbered in the structure's order.", "The structure's stability wasn't tested in HSE06.", "The values leave out spin–orbit coupling.", "The remaining notes are on the crystal's structure and ground state.", "The gap in r²SCAN+rVV10 is typically 20 to 30% too narrow, by our tests.", "With spin–orbit coupling a gap in r²SCAN+rVV10 is usually too narrow, so it needn't be nearer the real one than the gap without."], "structure": {"cell": {"a": 6.764, "b": 6.088, "c": 11.146}, "sites": [["Tl", "2a", 0, 0.1332, 0.0083], ["Mg", "2a", 0, 0.1143, 0.3539], ["H", "2a", 0, 0.6634, 0.3849], ["H", "2a", 0, 0.7681, 0.5161], ["H", "4b", 0.1184, 0.4936, 0.2344], ["H", "4b", 0.1748, 0.6834, 0.9226], ["H", "4b", 0.1758, 0.8903, 0.706], ["H", "4b", 0.2052, 0.2906, 0.5444], ["H", "4b", 0.2474, 0.1379, 0.7208], ["P", "2a", 0, 0.5111, 0.7211], ["O", "2a", 0, 0.4304, 0.2755], ["O", "2a", 0, 0.5401, 0.8579], ["O", "2a", 0, 0.7398, 0.6596], ["O", "2a", 0, 0.8026, 0.4286], ["O", "4b", 0.1872, 0.3868, 0.6805], ["O", "4b", 0.2103, 0.0168, 0.2322], ["O", "4b", 0.2279, 0.2202, 0.4649]], "relaxed_in": "r²SCAN+rVV10", "starting_structure": "a calculated one from the Materials Project"}, "values": {"electronic_permittivity": 2.49, "refractive_index": 1.58, "principal_refractive_indices": [1.572, 1.579, 1.581], "birefringence": 0.008, "reflectance_below_the_gap": 0.05, "electronic_polarisability_Å3_per_formula_unit": 18.2, "electronic_permittivity_tensor": [[2.47, 0, 0], [0, 2.49, 0], [0, 0, 2.5]], "born_charges_e": [{"site": "Tl", "mean": 1.6, "tensor": [[1.55, 0, 0], [0, 1.63, -0.19], [0, -0.23, 1.63]]}, {"site": "Mg", "mean": 2.07, "tensor": [[2.16, 0, 0], [0, 1.98, -0.06], [0, -0.04, 2.09]]}, {"site": "H1", "mean": 0.58, "tensor": [[0.4, 0, 0], [0, 0.71, 0.37], [0, 0.39, 0.63]]}, {"site": "H2", "mean": 0.74, "tensor": [[0.42, 0, 0], [0, 0.28, -0.31], [0, -0.18, 1.51]]}, {"site": "H3", "mean": 0.72, "tensor": [[1.26, 0.44, -0.41], [0.37, 0.48, -0.07], [-0.31, -0.07, 0.43]]}, {"site": "H4", "mean": 0.71, "tensor": [[0.8, 0.37, 0.37], [0.44, 0.66, 0.39], [0.48, 0.42, 0.66]]}, {"site": "H5", "mean": 0.72, "tensor": [[0.94, 0.59, 0.19], [0.67, 0.83, 0.24], [0.1, 0.14, 0.4]]}, {"site": "H6", "mean": 0.71, "tensor": [[0.35, -0.16, -0.33], [-0.11, 0.49, 0.47], [-0.19, 0.4, 1.29]]}, {"site": "H7", "mean": 0.71, "tensor": [[0.36, -0.39, 0.05], [-0.3, 1.39, -0.19], [0.01, -0.1, 0.38]]}, {"site": "P", "mean": 3.41, "tensor": [[3.48, 0, 0], [0, 3.3, -0.07], [0, 0, 3.45]]}, {"site": "O1", "mean": -1.4, "tensor": [[-1.79, 0, 0], [0, -1.28, -0.09], [0, -0.1, -1.12]]}, {"site": "O2", "mean": -1.81, "tensor": [[-1.36, 0, 0], [0, -1.53, -0.16], [0, -0.22, -2.53]]}, {"site": "O3", "mean": -1.86, "tensor": [[-1.54, 0, 0], [0, -2.32, 0.43], [0, 0.41, -1.72]]}, {"site": "O4", "mean": -1.25, "tensor": [[-1.09, 0, 0], [0, -1.07, 0.04], [0, -0.01, -1.6]]}, {"site": "O5", "mean": -1.85, "tensor": [[-2.18, 0.46, 0.22], [0.47, -1.83, -0.3], [0.2, -0.36, -1.53]]}, {"site": "O6", "mean": -1.4, "tensor": [[-1.3, -0.01, -0.01], [-0.13, -1.62, 0.11], [-0.05, 0.09, -1.28]]}, {"site": "O7", "mean": -1.37, "tensor": [[-1.34, 0.08, 0.23], [0.06, -1.25, 0.02], [0.22, 0.06, -1.51]]}]}, "ground_state": {"method": "r²SCAN+rVV10", "program": "dft", "energy_above_hull_meV_per_atom": 0, "magnetic_order": "none"}, "notes_on_the_results": {"notes": ["Light that passes straight through the layers has indices of 1.572 and 1.581, which differ by 0.008."]}, "run_times": {"this_property": ["HSE06 single point (50 atoms, 8 k-points): 18 s on 16 vCPUs (AMD EPYC).", "HSE06 DFPT permittivity and Born charges with their ground state (50 atoms, 8 k-points, further k-points of its own for the field's response): 58 s on 16 vCPUs (AMD EPYC).", "Together these used 20 vCPU-minutes."]}}